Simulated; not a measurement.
{"formula": "CsRbYb2Bi2", "space_group": "P4mm", "property": "relaxed structure and formation energy", "method": {"name": "r²SCAN+rVV10", "program": "dft", "known_error": "On compounds with a large volume per atom in our tests, it missed measured formation enthalpies by 0.06 eV per atom and volumes by 1.7% on average. Its competing phases and elements may have used any of our builds. Put on one zero, their energies agreed within 0.13 meV per atom in nine of ten, but about one magnetic run in fifty ended in another state."}, "notes": ["A learned potential took the relaxation's first steps, and DFT finished it. No distortion of lower symmetry was looked for, except any that an order of spins or orbitals brings, so the crystal may be unstable against one.", "The hull is built from a list of measured and predicted phases of these elements, in the same method. Most of those were relaxed by a learned potential and then loosely by DFT, which in a few left the potential's cell as it was.", "Without spin–orbit coupling, which lowers free atoms of Tl, Pb, Bi and Po, the cohesive energy is too high.", "A label such as Bi1 counts that element's sites, in the structure's order.", "The formation energy is relative to bcc Cs, bcc Rb, fcc Yb and rhombohedral Bi.", "Our list of phases has no other structure of this formula, so none was compared.", "r²SCAN binds trivalent Yb too weakly, by about 0.6 eV for each Yb atom beyond its usual error, and divalent YbCl₂ by 0.4, in our tests against measurement.", "With spin–orbit coupling a gap in r²SCAN+rVV10 is usually too narrow, so it needn't be nearer the real one than the gap without."], "caution": "Some of these results are doubtful; see the notes after them.", "values": {"formation_energy_eV_per_atom": -0.818, "energy_above_hull_meV_per_atom": 3, "cohesive_energy_eV_per_atom": 2.68, "band_gap_eV": 0.16, "gap_is_direct": false, "least_direct_gap_eV": 0.18, "density_g_per_cm3": 6.4, "volume_Å3_per_atom": 42.51, "magnetic_order": "none", "formation_energy_with_spin_orbit_eV_per_atom": -0.779, "band_gap_with_spin_orbit_eV": 0.0, "states_at_fermi_level_with_spin_orbit_per_eV_per_atom": null, "dimensions_of_bonding": 3, "is_polar": true, "nearest_neighbours_Å": {"Yb–Bi": 3.2, "Cs–Bi": 3.87, "Rb–Bi": 3.9}, "neighbours": {"Cs": "5 Bi (1 at 3.87 and 4 at 4.08 Å), 4 Yb at 4.20 Å and 4 Rb at 4.50 Å", "Rb": "5 Bi (1 at 3.90 and 4 at 4.07 Å), 4 Yb at 4.17 Å and 4 Cs at 4.50 Å", "Yb": "4 Bi at 3.20 Å, 4 Yb at 3.80 Å, 2 Rb at 4.17 Å and 2 Cs at 4.20 Å", "Bi1": "4 Yb at 3.20 Å, 1 Cs at 3.87 Å and 4 Rb at 4.07 Å", "Bi2": "4 Yb at 3.20 Å, 1 Rb at 3.90 Å and 4 Cs at 4.08 Å"}, "lowest_mixture_of_other_formulas": [{"formula": "CsYbBi", "space_group": "P4/nmm", "share_of_atoms": 0.5, "formation_energy_eV_per_atom": -0.841, "structure_is_from": "OQMD"}, {"formula": "RbYbBi", "space_group": "P4/nmm", "share_of_atoms": 0.5, "formation_energy_eV_per_atom": -0.801, "structure_is_from": "OQMD"}], "energy_above_that_mixture_meV_per_atom": 3}, "structure": {"cell": {"a": 5.376, "c": 8.826}, "sites": [["Cs", "1a", 0, 0, 0], ["Rb", "1b", 0.5, 0.5, 0.2726], ["Yb", "2c", 0.5, 0, 0.6337], ["Bi", "1a", 0, 0, 0.438], ["Bi", "1b", 0.5, 0.5, 0.831]], "relaxed_in": "r²SCAN+rVV10", "before_relaxation": {"source": "a calculated one from the Open Quantum Materials Database", "space_group": "P4mm", "cell": {"a": 5.482, "c": 8.861}, "sites": [["Cs", "1a", 0, 0, 0], ["Rb", "1b", 0.5, 0.5, 0.2784], ["Yb", "2c", 0.5, 0, 0.6375], ["Bi", "1a", 0, 0, 0.4438], ["Bi", "1b", 0.5, 0.5, 0.8318]]}}, "notes_on_the_results": {"notes": ["The values with spin–orbit coupling rest on a further run, with no atom moved. All the others leave it out. In our tests on four compounds of Pb, formation energies lay 0.12 eV per atom below measured enthalpies on average without the coupling, and 0.03 below with it. The states vary steeply with energy near the Fermi level, so their average can be far from the density at that level itself.", "With a gap as narrow as this crystal's, r²SCAN+rVV10 can put the wrong valley lowest, as it does in Ge.", "The relaxed crystal is itself among the listed phases, one from OQMD.", "No moments survive from a start with parallel spins.", "The band gap is indirect, from A to Γ. The least direct gap lies at Γ. r²SCAN puts ytterbium's filled 4f states too high, so the real gap may be much wider than r²SCAN's.", "With spin–orbit coupling it has no gap, as the valence and conduction bands touch."]}, "run_times": {"relaxation_and_ground_state": ["The learned potential PET-MAD, first guess at the structure, which DFT may not use (6 atoms): 16 s on 4 vCPUs (Intel Xeon).", "r²SCAN+rVV10 single point, 4 runs (6 atoms): from 7 s (75 k-points, light settings) to 34 s (256 k-points) on 4 vCPUs (Intel Xeon), summing to 63 s.", "r²SCAN+rVV10 relaxation, 2 runs (6 atoms): 23 s (64 k-points, 6 steps) and 40 s (150 k-points, 3 steps) on 4 vCPUs (Intel Xeon).", "r²SCAN+rVV10 single point (6 atoms, 75 k-points, spin-polarised, light settings): 35 s on 4 vCPUs (Intel Xeon).", "r²SCAN+rVV10 single point with band energies, 2 runs (6 atoms, 96 k-points): 10 s (bands at 15 k-points) and 17 s (bands at 70 k-points) on 4 vCPUs (Intel Xeon).", "r²SCAN+rVV10+SOC single point with band energies (6 atoms, 75 k-points, bands at 10 k-points): 15 s on 16 vCPUs (Intel Xeon).", "r²SCAN+rVV10+SOC single point with density of states (6 atoms, 72 k-points, 576-point k-mesh for the density of states): 96 s on 16 vCPUs (Intel Xeon).", "Together these used 43 vCPU-minutes."]}}